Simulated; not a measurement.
{"formula": "KLiSO4", "space_group": "P6_3", "property": "Bader charges", "method": {"name": "r²SCAN, with Bader's analysis of the density", "program": "our DFT code", "known_error": "In our tests on over 100 crystals, our DFT code's and VASP's mean charges of an element differed by 0.01 e in the median, and by about 0.3 e at most, in perchlorates, where our DFT code's match a calculation with all the electrons."}, "notes": ["A Bader charge is not an oxidation state: in a salt it's usually smaller, and in an alloy it also counts how the atoms share the space.", "Our own script averages the atoms' charges, and gives any maximum of the density on a bond between two like atoms of a non-metal or metalloid to those atoms.", "The remaining notes are on the crystal's structure and ground state.", "The gap in r²SCAN is typically 20 to 30% too narrow, by our tests."], "structure": {"cell": {"a": 5.11, "c": 8.71}, "sites": [["K", "2a", 0, 0, 0], ["Li", "2b", "1/3", "2/3", 0.1871], ["S", "2b", "1/3", "2/3", 0.7983], ["O", "2b", "1/3", "2/3", 0.9683], ["O", "6c", 0.0574, 0.3946, 0.7432]], "relaxed_in": "r²SCAN", "starting_structure": "a measured one from the Crystallography Open Database"}, "values": {"mean_charges_e": {"K": 0.9, "Li": 0.91, "S": 4.09, "O": -1.47}, "mean_basin_volumes_Å3": {"K": 19.7, "Li": 3.0, "S": 3.5, "O": 17.2}}, "ground_state": {"method": "r²SCAN", "program": "our DFT code", "energy_above_hull_meV_per_atom": 0, "magnetic_order": "none"}, "notes_on_the_results": {"notes": ["The basins leave out 4% of the cell, where the density is under 0.001 electrons per bohr³."]}, "run_times": {"this_property": ["Our DFT code, r²SCAN single point with Bader charges (14 atoms, 320 k-points): 24 s on 4 vCPUs (AMD EPYC)."]}}